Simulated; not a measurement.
{"formula": "Cs3Ce3SnS8", "space_group": "R-3m", "property": "a calculation that gave no result", "of": {"calculation": "magnetocrystalline anisotropy", "settings": {"functional": "r2SCAN", "self-consistent": false}}, "method": {"name": "magnetocrystalline anisotropy, for the crystal as relaxed in r²SCAN+rVV10", "program": "dft"}, "notes": ["The remaining notes are on the crystal's structure and ground state.", "r²SCAN leaves the 4f electron of trivalent Ce at the Fermi level, which can make an insulator a metal. A partly filled 4f shell has several states in r²SCAN, and a calculation can end in one that is up to 0.1 eV per atom above the lowest.", "r²SCAN+rVV10 can give a metal moments that are too large, or that the real one lacks, and can choose the wrong order."], "caution": "The crystal's structure or ground state is in some doubt; see the notes after the results.", "structure": {"cell": {"a": 8.247, "c": 24.443}, "sites": [["Cs", "9d", 0.5, 0, 0.5], ["Ce", "9e", 0.5, 0, 0], ["Sn", "3a", 0, 0, 0], ["S", "6c", 0, 0, 0.2713], ["S", "18h", 0.175, 0.825, 0.6074]], "relaxed_in": "r²SCAN+rVV10", "starting_structure": "a calculated one from the Alexandria database"}, "ground_state": {"method": "r²SCAN+rVV10", "program": "dft", "energy_above_hull_meV_per_atom": 58, "magnetic_order": "ferromagnetic", "kind_of_order_is_decided_in_this_method": false}, "notes_on_the_results": {"notes": ["The anisotropy is not settled, since the spins' response to spin–orbit coupling could not be solved.", "The remaining notes are on the crystal's structure and ground state.", "The magnetic order is undecided, since the lowest states are too close to rank with confidence.", "The magnetic order is in doubt, since the runs that ranked the orders may have filled the orbitals differently."]}, "run_times": {"this_calculation": ["r²SCAN single point with force-theorem magnetic anisotropy, stopped by an error (15 atoms, 100 k-points, spin-polarised): 5.1 min on 16 vCPUs (Intel Xeon)."]}}